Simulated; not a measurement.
{"formula": "ZnBe3Se4", "space_group": "P-43m", "property": "piezoelectric response", "method": {"name": "r²SCAN, from the Berry phases and stresses of strained cells, the Born charges and the vibrations at Γ, at 0 K", "program": "dft", "known_error": "In our tests of r²SCAN on three crystals like wurtzite, d₃₃ was 2 to 20% from the measured one, and a soft crystal's coefficients, or those whose electrons' and atoms' parts largely cancel, can be much further off."}, "notes": ["The coefficients are the independent ones of one domain, in Voigt's notation, with x along a and y in the plane of a and b. e is for a held strain, and d for a free crystal.", "The remaining notes are on the crystal's structure and ground state.", "The gap in r²SCAN is typically 20 to 30% too narrow, by our tests."], "caution": "Some of these results are doubtful; see the notes after them.", "values": {"largest_longitudinal_e_C_per_m2": 0.21, "largest_longitudinal_d_pC_per_N": 1.7, "largest_shear_d_pC_per_N": 3.0, "size_of_hydrostatic_d_pC_per_N": 0.0, "largest_longitudinal_g_mV_m_per_N": 24.0, "largest_thickness_coupling_k2_percent": 0.4, "largest_shear_thickness_coupling_k2_percent": 0.7, "largest_clamped_film_e31f_C_per_m2": 0.18, "largest_harvesting_figure_GPa": 0.4, "e_C_per_m2": {"e14": -0.18}, "d_pC_per_N": {"d14": -3.0}, "elastic_constants_GPa": {"C11": 121, "C12": 53.6, "C44": 59.4}}, "structure": {"cell": {"a": 5.293}, "sites": [["Zn", "1a", 0, 0, 0], ["Be", "3c", 0, 0.5, 0.5], ["Se", "4e", 0.2618, 0.2618, 0.2618]], "relaxed_in": "r²SCAN", "starting_structure": "a calculated one, made by putting other elements into a structure from the Materials Project or the Crystallography Open Database and relaxing it with the learned potential PET-OMat"}, "ground_state": {"method": "r²SCAN", "program": "dft", "energy_above_hull_meV_per_atom": 25, "magnetic_order": "none"}, "notes_on_the_results": {"notes": ["The longitudinal e is largest in size along [111], at −0.21 C/m². Of that, −0.77 comes from the electrons with the atoms held, and +0.56 from the atoms' shifts, to which the vibration at 451 cm⁻¹ (91% Be, by kinetic energy) gives +0.28.", "A plate's most nearly longitudinal thickness vibration has a coupling k² of up to 0.4%, with the plate's normal along [111]. Along it, the static permittivity with the cell held is 8.1, and the stiffness against stretching is 155 GPa. A shear thickness vibration's k² is up to 0.7%, with the normal along [110]. Its motion is along (x, y, z) = (0.00, 0.00, 1.00), with an e of 0.18 C/m² in size and a stiffness at zero field of 59.4 GPa. The static permittivity along that normal is 8.1.", "In a film that its substrate holds in the plane, the transverse coefficient e₃₁,f, which is the charge on its faces for a stretch in the plane, is up to 0.18 C/m² in size, with the film's normal along [001]. With that normal, e₃₁,f is −0.18 C/m² for a stretch along (x, y, z) = (0.71, 0.71, 0.00), against +0.18 for one across that. Of the −0.18, −0.67 comes from the electrons with the atoms held, and +0.49 from the atoms' shifts, to which the vibration at 451 cm⁻¹ (91% Be, by kinetic energy) gives +0.25. The harvesting figure e₃₁,f²/ε is up to 0.4 GPa, with the normal along [001], where the film's relative permittivity is 8.1.", "In size, the largest longitudinal d is 1.7 pC/N, along [111]. The largest voltage coefficient g of a plate with electrodes on its faces, which is d over the free crystal's permittivity, both along its normal, is 24.0 mV m/N, along [111]. The largest shear coefficient of any cut is 3.0 pC/N in size, with the field along [001], and the shear in the plane normal to the field. The crystal isn't polar, so an equal pressure on all sides gives no polarisation.", "The electrons' and the atoms' parts largely cancel, so e and the figures that follow from it are rough."]}, "run_times": {"this_property": ["r²SCAN DFPT Γ-point phonons, permittivity and Born charges with their ground state (8 atoms, 54 k-points, further k-points of its own for the field's response): 44 s on 4 vCPUs (AMD EPYC).", "r²SCAN single point with Berry-phase polarisation, 3 runs (8 atoms, 5×5×5 k-mesh): 13 to 20 s each on 4 vCPUs (AMD EPYC), summing to 52 s.", "Together these used 6.4 vCPU-minutes."]}}